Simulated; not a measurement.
{"formula": "Ca2TiO4", "space_group": "Fddd", "property": "spin–orbit splittings at the band edges", "method": {"name": "r²SCAN with spin–orbit coupling", "program": "dft", "known_error": "In our tests on 11 semiconductors with no atom heavier than tellurium, r²SCAN's split-off energies were typically 5% under the measured ones (in Carrier and Wei, arXiv:cond-mat/0403409), while its gaps are usually too narrow, and its spin splittings have had only one test against measurement (Sakano et al., arXiv:1205.3005)."}, "notes": ["The bands, and so the gap, were made self-consistent with spin–orbit coupling, with no atom moved.", "The crystal has an inversion, which with time reversal keeps every level twofold, so no band's spins are split.", "Coordinates of k are in the reciprocal axes of the conventional cell.", "The remaining notes are on the crystal's structure and ground state.", "In a wide-gap oxide of Ti, V, Nb, Ta, Mo or W, the gap in r²SCAN is typically 0 to 15% below the measured edge of absorption, by our tests."], "caution": "The crystal's structure or ground state is in some doubt; see the notes after the results.", "values": {"r²SCAN_gap_without_the_coupling_eV": 4.21, "r²SCAN_gap_with_the_coupling_eV": 4.21, "valence_top_at": "near k = (0.02, 0.55, 0.02)", "conduction_bottom_at": "Γ", "valence_spin_splitting_meV": 0, "valence_spin_splitting_coefficient_α_eV_Å": 0, "conduction_spin_splitting_meV": 0, "conduction_spin_splitting_coefficient_α_eV_Å": 0}, "structure": {"origin_choice": 2, "cell": {"a": 6.374, "b": 10.242, "c": 12.304}, "sites": [["Ca", "16f", 0.125, 0.4365, 0.125], ["Ti", "8a", 0.125, 0.125, 0.125], ["O", "32h", 0.0361, 0.2596, 0.4498]], "relaxed_in": "r²SCAN", "starting_structure": "a calculated one from the Alexandria database"}, "ground_state": {"method": "r²SCAN", "program": "dft", "energy_above_hull_meV_per_atom": 47, "magnetic_order": "none"}, "notes_on_the_results": {"notes": ["Without the coupling, neither edge is a threefold level that lies clear of the other bands, so no split-off energy is given.", "The remaining notes are on the crystal's structure and ground state.", "The crystal lies 47 meV per atom above another structure of this formula, one built by analogy with a form of Ca₂GeO₄, in space group Pnma."]}, "run_times": {"this_property": ["r²SCAN+SOC single point with band energies (14 atoms, 45 k-points, with a search for the band edges over many further k-points): 16 s on 16 vCPUs (AMD EPYC)."]}}